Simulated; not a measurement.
{"formula": "LiPu4F10", "space_group": "P-1", "property": "electric field gradients and quadrupole couplings", "method": {"name": "r²SCAN+U (U = 1 eV on Pu)", "program": "dft", "known_error": "In our tests on 74 crystals, none a known magnet or with a U, 83 quadrupole couplings lay typically 10% from the measured ones, but small ones can be far off, and in four salts with nearly degenerate d orbitals Fe's Mössbauer splittings were mostly 1.6 to 3 times too large."}, "notes": ["The gradients are for atoms at rest. Vzz is the tensor's principal value of largest size. A coupling is the size of eQVzz/h, for the isotope's tabulated quadrupole moment Q (Stone, IAEA, INDC(NDS)-0833, 2021). A site's number counts its element's sites in the structure's order.", "Spin–orbit coupling is left out, which can move the gradients at and beside Pu. In our tests it moved some heavy elements' by next to nothing, and Bi's in Bi₂Se₃ by over half.", "The gradients are those of the magnetic state, whose order, uneven filling of the orbitals or slight distortion can give a site a gradient or an asymmetry that the structure's symmetry forbids. Where it makes a site's atoms differ, the largest is given. An NQR line leaves out the hyperfine field of that order, which would split it.", "The remaining notes are on the crystal's structure and ground state.", "The ground state's moments on plutonium are the spins alone, without the orbital moments that spin–orbit coupling brings. The real moments on plutonium, and their order, may be quite different, and in many such metals they vanish.", "r²SCAN+U can choose the wrong magnetic order, or give one to a crystal that really has none."], "caution": "Some of these results are doubtful; see the notes after them.", "structure": {"cell": {"a": 5.738, "b": 9.071, "c": 9.148, "alpha": 89.63, "beta": 88.39, "gamma": 89.02}, "sites": [["Li", "2i", 0.1945, 0.227, 0.2027], ["Pu", "2i", 0.2412, 0.8569, 0.4562], ["Pu", "2i", 0.2463, 0.4557, 0.6472], ["Pu", "2i", 0.2527, 0.6454, 0.0472], ["Pu", "2i", 0.262, 0.0432, 0.8525], ["F", "2i", 0.0024, 0.2486, 0.7499], ["F", "2i", 0.0018, 0.3506, 0.4572], ["F", "2i", 0.003, 0.8484, 0.9509], ["F", "2i", 0.0111, 0.0609, 0.3339], ["F", "2i", 0.0145, 0.435, 0.1519], ["F", "2i", 0.4712, 0.1601, 0.0615], ["F", "2i", 0.4852, 0.6481, 0.5361], ["F", "2i", 0.4879, 0.5424, 0.8472], ["F", "2i", 0.4941, 0.9523, 0.6453], ["F", "2i", 0.495, 0.7514, 0.2475]], "relaxed_in": "r²SCAN+U (U = 1 eV on Pu)", "starting_structure": "a calculated one from the Alexandria database"}, "values": {"sites": {"Li": {"Vzz_1e21_V_per_m2": -0.02}, "Pu1": {"Vzz_1e21_V_per_m2": null}, "Pu2": {"Vzz_1e21_V_per_m2": null}, "Pu3": {"Vzz_1e21_V_per_m2": null}, "Pu4": {"Vzz_1e21_V_per_m2": null}, "F1": {"Vzz_1e21_V_per_m2": 0.49, "asymmetry": 0.18}, "F2": {"Vzz_1e21_V_per_m2": -1.58, "asymmetry": 0.1}, "F3": {"Vzz_1e21_V_per_m2": -0.57, "asymmetry": 0.82}, "F4": {"Vzz_1e21_V_per_m2": 0.84, "asymmetry": 0.84}, "F5": {"Vzz_1e21_V_per_m2": -0.71, "asymmetry": 0.23}, "F6": {"Vzz_1e21_V_per_m2": -0.66, "asymmetry": 0.03}, "F7": {"Vzz_1e21_V_per_m2": -2.16, "asymmetry": 0.28}, "F8": {"Vzz_1e21_V_per_m2": -1.64, "asymmetry": 0.36}, "F9": {"Vzz_1e21_V_per_m2": -1.59, "asymmetry": 0.17}, "F10": {"Vzz_1e21_V_per_m2": -0.14, "asymmetry": 0.19}}}, "ground_state": {"method": "r²SCAN+U", "program": "dft", "energy_above_hull_meV_per_atom": 109, "magnetic_order": "ferromagnetic"}, "notes_on_the_results": {"notes": ["In 10²¹ V/m², Vzz comes out as −7.1 (asymmetry 0.35) at Pu1, +4.34 (asymmetry 0.58) at Pu2, +12.9 (asymmetry 0.18) at Pu3 and +11.1 (asymmetry 0.81) at Pu4. That isn't given as a value, since the f shell may be partly filled, and this calculation can't be relied on for which of its orbitals are filled.", "At F1, F2, F3, F4, F5, F6, F7, F8, F9 and F10, a coarser mesh of k-points may change the gradient by up to a quarter, or by 0.04 × 10²¹ V/m² where it is small.", "At Li the asymmetry comes out as 0.17, with Vzz towards a neighbouring F, and 7Li's coupling and highest NQR line as 0.02 and 0.01 MHz. Only Vzz is given as a value, and it shows only that the gradient is near zero, since in a metal so small a one may be mostly the k-mesh's noise.", "Where the asymmetry is near 1, Vzz's sign and axis say little.", "The remaining notes are on the crystal's structure and ground state.", "The crystal's relaxation began in space group I4/m with 15 atoms in the primitive cell, and didn't keep that symmetry.", "The lowest calculated mixture of competing phases rests on the fitted energy of Pu, with which that metal's compounds can be off by 1 eV for each of its atoms. Alloys and other metal-rich compounds of Pu are left out in r²SCAN+U, and one of them might lower the mixture.", "The electrons with a U may settle in several states, and this is the lowest that a search found in this cell. An order of f orbitals can distort a crystal far more here than it really does.", "The crystal comes out as a metal with its U, which suits insulators: a U favours moments, and an order of charges or orbitals that would open a gap can be missed."]}, "run_times": {"this_property": ["r²SCAN+U single point with electric field gradients, 2 runs (30 atoms, spin-polarised): 10 min (112 k-points) and 16 min (216 k-points) on 16 vCPUs (Intel Xeon)."]}}